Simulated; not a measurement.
{"formula": "Mn2NiRhN", "space_group": "P4/mmm", "property": "plasma frequency and Fermi velocity", "method": {"name": "r²SCAN", "program": "The DFT code and BoltzTraP2 26.3.1", "known_error": "In our tests on 28 metals, its plasma frequencies missed the measured ones by 13% in the median and were mostly too high, most of all in the magnets Fe and FeSn, at 1.7 and 2.6 times the measured."}, "notes": ["BoltzTraP2 interpolated the bands from 175 irreducible k-points. The sums over the Fermi surface are at 300 K, without spin–orbit coupling. The plasma frequency is Drude's, unscreened. All electrons are taken to have one mean free path λ, which isn't calculated. Correlations that make electrons heavier are left out.", "These are the figures of the magnetic order that is given, and can change much with that order.", "The remaining notes are on the crystal's structure and ground state.", "r²SCAN can give a metal moments that are too large, or that the real one lacks, and can choose the wrong order.", "r²SCAN's large moments on Mn made several metals' volumes over 5% too large in our tests."], "structure": {"cell": {"a": 3.917, "c": 3.76}, "sites": [["Mn", "2e", 0, 0.5, 0.5], ["Ni", "1a", 0, 0, 0], ["Rh", "1c", 0.5, 0.5, 0], ["N", "1b", 0, 0, 0.5]], "relaxed_in": "r²SCAN", "starting_structure": "a calculated one from the Alexandria database"}, "values": {"plasma_frequency_eV": 3.57, "rms_fermi_velocity_1e5_m_per_s": 3.66, "resistivity_times_mean_free_path_1e-16_ohm_m2": 15.8, "lowest_plasma_frequency_eV": 3.31, "highest_plasma_frequency_eV": 4.04, "resistivity_times_mean_free_path_along_best_axis_1e-16_ohm_m2": 15.5, "resistivity_times_mean_free_path_along_worst_axis_1e-16_ohm_m2": 15.9}, "ground_state": {"method": "r²SCAN", "program": "dft", "energy_above_hull_meV_per_atom": 30, "magnetic_order": "antiferromagnetic"}, "notes_on_the_results": {"notes": ["The plasma frequency is 3.31 eV in the ab plane and 4.04 along c, with a root mean square of 3.57. On their own k-mesh, these sums have 0.42 states per eV and atom at the Fermi level.", "The resistivity times λ is 15.9 × 10⁻¹⁶ Ω m² in the ab plane and 15.5 along c, with a harmonic mean of 15.8."]}, "run_times": {"this_property": ["r²SCAN single point with band energies, 3 runs (10 atoms, 810 k-points, spin-polarised): from 8 s (bands at 72 k-points) to 53 s (bands at 320 k-points) on 16 vCPUs, summing to 72 s.", "BoltzTraP2, band interpolation and Boltzmann transport, 2 runs (10 atoms): 8 s (14 bands, 72 irreducible k-points) and 8 s (16 bands, 175 irreducible k-points) on 4 vCPUs (AMD EPYC).", "Together these used 20 vCPU-minutes."]}}